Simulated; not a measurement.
{"formula": "Nb6FeP2", "space_group": "P-62m", "property": "magnetic ordering temperature, exchange couplings and magnons", "method": {"name": "r²SCAN linear response, with a classical Monte Carlo", "program": "The DFT code and UppASD 6.0.2"}, "notes": ["The spins are turned slightly, with all the electrons free to relax, and the energy is mapped on E = −Σ J e·e over pairs of unit vectors, so a positive J favours parallel spins.", "The model leaves out anisotropy, which can hold a collinear order against a small gain.", "The Curie–Weiss temperature is much rougher than an ordering temperature, and can have the wrong sign where couplings compete.", "A coupling's neighbours are the number of such pairs that an atom of its first site has, on average.", "The remaining notes are on the crystal's structure and ground state.", "r²SCAN puts the magnetic metals Cr, Fe and Co too low in energy beside many of their compounds, so one that has been made can seem unstable, most of all where that element is among its competing phases.", "r²SCAN can give a metal moments that are too large, or that the real one lacks, and can choose the wrong order."], "caution": "Some of these results are doubtful; see the notes after them.", "structure": {"cell": {"a": 6.929, "c": 3.426}, "sites": [["Nb", "3f", 0.4193, 0, 0], ["Nb", "3g", 0.7468, 0, 0.5], ["Fe", "1a", 0, 0, 0], ["P", "2d", "1/3", "2/3", 0.5]], "relaxed_in": "r²SCAN", "starting_structure": "a calculated one from the Alexandria database"}, "values": {"neel_temperature_K": null, "mean_field_temperature_K": null, "curie_weiss_temperature_K": -111, "model_keeps_the_order": false, "magnon_bandwidth_meV": null, "mean_spins_with_what_they_induce_μB": {"Fe": 0.81}, "chief_couplings": [{"pair": "Fe–Fe", "distance_Å": 3.43, "neighbours": 2, "spins": "opposed", "J_meV": -7.94}, {"pair": "Fe–Fe", "distance_Å": 6.85, "neighbours": 2, "spins": "parallel", "J_meV": -1.89}, {"pair": "Fe–Fe", "distance_Å": 6.93, "neighbours": 6, "spins": "parallel", "J_meV": -0.54}, {"pair": "Fe–Fe", "distance_Å": 7.73, "neighbours": 12, "spins": "opposed", "J_meV": -1.42}, {"pair": "Fe–Fe", "distance_Å": 10.28, "neighbours": 2, "spins": "opposed", "J_meV": 1.69}, {"pair": "Fe–Fe", "distance_Å": 12.0, "neighbours": 6, "spins": "parallel", "J_meV": 0.61}]}, "ground_state": {"method": "r²SCAN", "program": "dft", "energy_above_hull_meV_per_atom": 110, "magnetic_order": "antiferromagnetic"}, "notes_on_the_results": {"notes": ["In this calculation it is a metal.", "All of one atom's couplings add up to: Fe +20.4 meV. In such a sum each counts as positive where it favours this order. The model fades them out between 12 and 24 Å, and each sum is of the faded ones, though the chief couplings are given whole. Couplings that aren't listed change these sums markedly. In the model, parallel spins lie 25 meV per spin above this order, with the structure held.", "Cooled in UppASD, the model ends in a spiral or canted state, 1.1 meV per spin below this order. That gain is 9.8% of the cooled state's energy. In that state the Fe–Fe pairs at 7.73 Å that are opposed in this order have a mean cosine of −0.71, and the Fe–Fe pairs at 10.28 Å that are opposed in this order have a mean cosine of +0.71.", "In a classical Monte Carlo (UppASD) the cooled state orders at 51 K, against 88 K in mean field. Since that state isn't the collinear order that was calculated, neither of its temperatures is given as a value. Couplings from small turns may not hold so far from the calculated order, so they suggest only that turning some spins would lower it. Moments this small change their size as they turn, which the model leaves out, so the temperatures may be wrong by a factor of two or more.", "The response is on a k-mesh of 392 points, with a smearing of 0.1 eV.", "A metal's distant couplings converge slowly. In our test on 142 metals of up to 16 atoms, by the force theorem, a k-mesh 1.5 times as fine, with the couplings faded out by 36 Å, changed the mean-field temperature by a median 1%. It changed those stiffnesses and magnon speeds that we would give as values by a median 3%, and one in ten by over 14%, and it reversed the order's stability against small turns in 9 of the metals."]}, "run_times": {"this_property": ["r²SCAN single point (18 atoms, 4×4×4 k-mesh, spin-polarised, light settings): 33 s on 4 vCPUs (Intel Xeon).", "r²SCAN single point with exchange couplings (18 atoms, 392 k-points, spin-polarised): 18 min on 16 vCPUs (Intel Xeon).", "UppASD, classical Heisenberg Monte Carlo temperature scan with the model's ground state (2 spins and 386 couplings per cell, supercells of some thousands of spins): 5.2 min on 2 vCPUs (AMD EPYC).", "Together these used 5.1 vCPU-hours."]}}